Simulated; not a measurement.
{"series": "Si–Cl pairs in conductors", "what_changes": "the host", "about": "These values are gathered from the members' own records, and the series may have further members that aren't given here. A pair of members is compared in the methods that have both. The methods disagree on it if two put it in opposite orders, each by more than any stated margin, and it's otherwise too close to tell if one is within that margin. Signs are counted likewise. A percentage is null where the mean size is within the margin. Agreement between methods doesn't show that they're right.", "quantities": [{"quantity": "the greatest binding energy among the forms calculated, positive where the two attract, in eV", "methods_and_checks": ["Plane-wave PAW DFT in VASP 6.6.1, at 0 K and with no zero-point energy, in one periodic supercell of the ideal crystal. The learned potential PET-MAD proposed starts, and r²SCAN relaxed them. PBEsol and RPBE are single points on those structures, scaled to each one's own volume, and might themselves prefer others. All three share r²SCAN's corrections for a denser k-mesh and for elastic images. Against five measured pairs of substitutional metals in Cu and Ag, r²SCAN's mean error is 0.03 eV (29%), and it missed our mark on their differences, so close members may be out of order. It binds six measured pairs with interstitial guests in Nb and Ta 8 to 80% too weakly, which met our mark for two interstitials, and missed it for an interstitial with a substitutional guest. Compounds haven't been checked. In three tests in Al and Cu, a larger cell moved r²SCAN's values by 0.001 to 0.08 eV (2 to 60%)."], "members": [{"member": "Cu, with Si (in place of Cu) and Cl (in place of Cu)", "note": "r²SCAN's are 3.75 Å apart.", "r²SCAN": 0.078, "PBEsol": 0.057, "RPBE": 0.074}, {"member": "Mo, with Si (in place of Mo) and Cl (in place of Mo)", "note": "r²SCAN's are 3.15 Å apart. Its own record lists doubts.", "r²SCAN": 0.052, "PBEsol": 0.046, "RPBE": 0.038}, {"member": "Ru, with Si (in place of Ru) and Cl (off-centre in a vacancy of Ru)", "note": "r²SCAN's are 3.16 Å apart. Its own record lists doubts.", "r²SCAN": 0.316, "PBEsol": 0.328, "RPBE": 0.292}], "agreement": {"margin": 0.02, "all methods": {"on_each_member's_sign": {"agree": 3, "disagree": 0}, "on_each_pair's_order": {"agree": 2, "disagree": 0, "too_close_to_tell": 1}}, "PBEsol against r²SCAN": {"on_each_member's_sign": {"agree": 3, "disagree": 0}, "on_each_pair's_order": {"agree": 2, "disagree": 0, "too_close_to_tell": 1}, "mean_difference": -0.005, "mean_absolute_difference_as_percent_of_the_mean_size": 8.7, "mean_absolute_difference_in_changes_between_members_as_percent_of_their_mean_size": 12.5}, "RPBE against r²SCAN": {"on_each_member's_sign": {"agree": 3, "disagree": 0}, "on_each_pair's_order": {"agree": 3, "disagree": 0}, "mean_difference": -0.014, "mean_absolute_difference_as_percent_of_the_mean_size": 9.4, "mean_absolute_difference_in_changes_between_members_as_percent_of_their_mean_size": 7.6}}}, {"quantity": "the binding energy of the closest form calculated (r²SCAN's lowest of any within 0.15 Å of the least distance), positive where the two attract, in eV", "methods_and_checks": ["Plane-wave PAW DFT in VASP 6.6.1, at 0 K and with no zero-point energy, in one periodic supercell of the ideal crystal. The learned potential PET-MAD proposed starts, and r²SCAN relaxed them. PBEsol and RPBE are single points on those structures, scaled to each one's own volume, and might themselves prefer others. All three share r²SCAN's corrections for a denser k-mesh and for elastic images. Against five measured pairs of substitutional metals in Cu and Ag, r²SCAN's mean error is 0.03 eV (29%), and it missed our mark on their differences, so close members may be out of order. It binds six measured pairs with interstitial guests in Nb and Ta 8 to 80% too weakly, which met our mark for two interstitials, and missed it for an interstitial with a substitutional guest. Compounds haven't been checked. In three tests in Al and Cu, a larger cell moved r²SCAN's values by 0.001 to 0.08 eV (2 to 60%)."], "members": [{"member": "Cu, with Si (in place of Cu) and Cl (in place of Cu)", "note": "r²SCAN's are 3.09 Å apart.", "r²SCAN": -0.054, "PBEsol": -0.062, "RPBE": -0.031}, {"member": "Mo, with Si (in place of Mo) and Cl (in place of Mo)", "note": "r²SCAN's are 3.15 Å apart. Its own record lists doubts.", "r²SCAN": 0.052, "PBEsol": 0.015, "RPBE": 0.015}, {"member": "Ru, with Si (in place of Ru) and Cl (off-centre in a vacancy of Ru)", "note": "r²SCAN's are 3.16 Å apart. Its own record lists doubts.", "r²SCAN": 0.316, "PBEsol": 0.328, "RPBE": 0.292}], "agreement": {"margin": 0.02, "all methods": {"on_each_member's_sign": {"agree": 2, "disagree": 0, "too_close_to_tell": 1}, "on_each_pair's_order": {"agree": 3, "disagree": 0}}, "PBEsol against r²SCAN": {"on_each_member's_sign": {"agree": 2, "disagree": 0, "too_close_to_tell": 1}, "on_each_pair's_order": {"agree": 3, "disagree": 0}, "mean_difference": -0.011, "mean_absolute_difference_as_percent_of_the_mean_size": 13.5, "mean_absolute_difference_in_changes_between_members_as_percent_of_their_mean_size": 13.2}, "RPBE against r²SCAN": {"on_each_member's_sign": {"agree": 2, "disagree": 0, "too_close_to_tell": 1}, "on_each_pair's_order": {"agree": 3, "disagree": 0}, "mean_difference": -0.0127, "mean_absolute_difference_as_percent_of_the_mean_size": 19.9, "mean_absolute_difference_in_changes_between_members_as_percent_of_their_mean_size": 16.2}}}]}